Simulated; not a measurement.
{"formula": "C14H14Cu2I2N4", "space_group": "C2/c", "property": "Bader charges", "method": {"name": "r²SCAN+rVV10, with Bader's analysis of the density", "program": "our DFT code", "known_error": "In our tests on over 100 crystals, our DFT code's and VASP's mean charges of an element differed by 0.01 e in the median, and by about 0.3 e at most, in perchlorates, where our DFT code's match a calculation with all the electrons."}, "notes": ["Sites are numbered by element in the order of the structure's list, and are given only where an element's atoms differ by 0.05 e or more.", "A Bader charge is not an oxidation state: in a salt it's usually smaller, and in an alloy it also counts how the atoms share the space.", "Our own script averages the atoms' charges, and gives any maximum of the density on a bond between two like atoms of a non-metal or metalloid to those atoms.", "The values leave out spin–orbit coupling.", "The remaining notes are on the crystal's structure and ground state.", "r²SCAN binds monovalent Cu in halides too weakly against divalent Cu and the metal, by 0.3 to 0.5 eV for each Cu atom in our tests against measurement. So it makes the real CuCl, CuBr and CuI unstable, and halides with less Cu too stable.", "r²SCAN+rVV10 puts Cu's and Ag's filled d levels too high, so such a compound's gap is typically 0.6 to 1.1 eV too narrow, and can close."], "values": {"mean_charges_e": {"Cu": 0.56, "C": 0.29, "N": -1.29, "H": 0.07, "I": -0.52}, "charges_of_unlike_sites_e": {"C1": 0.0, "C2": 0.71, "C3": 0.34, "C4": 0.51, "C5": -0.02, "C6": -0.02, "C7": 0.52, "N1": -1.31, "N2": -1.26, "H1": 0.05, "H2": 0.03, "H3": 0.08, "H4": 0.1, "H5": 0.08, "H6": 0.05, "H7": 0.08}, "mean_basin_volumes_Å3": {"Cu": 13.8, "C": 9.8, "N": 13.5, "H": 6.7, "I": 48.7}}, "structure": {"cell": {"a": 9.278, "b": 13.716, "c": 13.859, "beta": 105.63}, "sites": [["Cu", "4e", 0, 0.0122, 0.25], ["Cu", "4e", 0, 0.201, 0.25], ["C", "8f", 0.0027, 0.2371, 0.9945], ["C", "8f", 0.0049, 0.319, 0.4404], ["C", "8f", 0.0507, 0.3992, 0.303], ["C", "8f", 0.071, 0.0785, 0.5725], ["C", "8f", 0.077, 0.151, 0.5044], ["C", "8f", 0.0859, 0.2451, 0.9246], ["C", "8f", 0.0923, 0.1668, 0.8633], ["N", "8f", 0.0138, 0.0842, 0.8629], ["N", "8f", 0.0301, 0.3099, 0.3544], ["H", "8f", -0.0109, 0.3916, 0.4692], ["H", "8f", 0.0299, 0.4648, 0.3425], ["H", "8f", 0.1363, 0.0123, 0.577], ["H", "8f", 0.1451, 0.1417, 0.4526], ["H", "8f", 0.1465, 0.3112, 0.9179], ["H", "8f", 0.1672, 0.4008, 0.2996], ["H", "8f", 0.1596, 0.1707, 0.8104], ["I", "8f", 0.2501, 0.1095, 0.2687]], "relaxed_in": "r²SCAN+rVV10", "starting_structure": "a measured one from the Crystallography Open Database"}, "ground_state": {"method": "r²SCAN+rVV10", "program": "our DFT code", "energy_above_hull_meV_per_atom": 231, "magnetic_order": "none"}, "notes_on_the_results": {"notes": ["The basins leave out 3% of the cell, where the density is under 0.001 electrons per bohr³.", "The remaining notes are on the crystal's structure and ground state.", "Its volume ends 5% smaller than in the measured structure from which it began. The calculation leaves out thermal and zero-point expansion."]}, "run_times": {"this_property": ["Our DFT code, r²SCAN+rVV10 single point with Bader charges (72 atoms, 45 k-points): 33 s on 16 vCPUs (AMD EPYC)."]}}